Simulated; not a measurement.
{"formula": "Sc3Ir4Sn", "space_group": "R-3m", "property": "Mössbauer parameters", "of": {"nucleus": "119Sn"}, "method": {"name": "r²SCAN", "program": "dft", "known_error": "In our tests its isomer shifts missed 27 measured ones by 0.12 mm/s on average, and its splittings were typically a quarter off, and too large for tin(II)."}, "notes": ["The parameters are for atoms at rest. Velocities are for the γ ray of 23.87 keV. The splitting has the sign of eQVzz, for the excited level's tabulated quadrupole moment Q of −132 mb (Stone, IAEA, INDC(NDS)-0833, 2021).", "The hyperfine field rests on the calculated magnetic order, leaves out its orbital and dipolar parts, and isn't given as a value. At Sb in Pd₂MnSb it was 15% too large (Phys. Rev. C 13, OSTI 7362589).", "The isomer shift is against CaSnO₃ or SnO₂, from the density at the nucleus by a straight line that is fitted to the measured shifts of 27 sites. How well it ranks similar crystals hasn't been tested.", "Spin–orbit coupling is left out, which can move the gradients at and beside Ir and Sn. In our tests it moved some heavy elements' by next to nothing, and Bi's in Bi₂Se₃ by over half.", "The gradients are those of the magnetic state, whose order, uneven filling of the orbitals or slight distortion can give a site a gradient or an asymmetry that the structure's symmetry forbids."], "caution": "The crystal's structure or ground state is in some doubt; see the notes after the results.", "structure": {"cell": {"a": 4.541, "c": 22.371}, "sites": [["Sc", "3a", 0, 0, 0], ["Sc", "6c", 0, 0, 0.2491], ["Ir", "6c", 0, 0, 0.1233], ["Ir", "6c", 0, 0, 0.3742], ["Sn", "3b", 0, 0, 0.5]], "relaxed_in": "r²SCAN", "starting_structure": "a calculated one from the Alexandria database"}, "values": {"sites": {"Sn": {"isomer_shift_mm_per_s": 1.17, "quadrupole_splitting_mm_per_s": -0.09, "Vzz_1e21_V_per_m2": 1.14, "asymmetry": 0, "Vzz_axis": "along c (towards a neighbouring Ir)", "contact_hyperfine_field_T": null}}}, "ground_state": {"method": "r²SCAN", "program": "dft", "energy_above_hull_meV_per_atom": 51, "magnetic_order": "ferromagnetic"}, "notes_on_the_results": {"notes": ["At Sn the calculation gives a contact hyperfine field of +11.5 T, counted as positive along the crystal's net spin moment.", "By Löwdin's projections, Sn's valence shell holds 1.34 s and 2.99 p electrons, of which the p orbital along the axis of Vzz holds 0.98 electrons, and the two across it 1.00 each on average. These counts move charge from anions to cations, so they compare only between sites with like neighbours, and to about 0.03 electron. In our tests an imbalance of under 0.2 electron followed the gradient poorly. In a few test crystals an s electron was worth about +3.6 mm/s of shift, and a p electron −0.4.", "The remaining notes are on the crystal's structure and ground state.", "DFT often gives a metal weak moments that the real one lacks, so this one's may not be real.", "Spin–orbit coupling takes the ground state's density of states at the Fermi level from 0.39 to 0.48 per eV per atom."]}, "run_times": {"this_property": ["r²SCAN single point with electric field gradients, 2 runs (8 atoms, spin-polarised): 25 s (1,372 k-points) and 42 s (2,916 k-points) on 16 vCPUs (AMD EPYC).", "r²SCAN single point (8 atoms, 864 k-points, spin-polarised): 23 s on 16 vCPUs (AMD EPYC).", "Together these used 24 vCPU-minutes."]}}